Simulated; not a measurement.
{"series": "on β-Si₃N₄(0001) with 6.0 NH₂ and 6.0 NH per nm²: first SiH₂(NHtBu)₂ binds at N–H and loses NHtBu as tBuNH₂; and in this step the radical R takes a hydrogen from the grafted group's central atom", "what_changes": "the radical R", "about": "These values are gathered from the members' own records, and the series may have further members that aren't given here. A pair of members is compared in the methods that have both. The methods disagree on it if two put it in opposite orders, each by more than any stated margin, and it's otherwise too close to tell if one is within that margin. Signs are counted likewise. A percentage is null where the mean size is within the margin. Agreement between methods doesn't show that they're right.", "quantities": [{"quantity": "the barrier from the lowest earlier minimum on the surface to the saddle, in eV", "methods_and_checks": ["Plane-wave PAW DFT on slabs in VASP 6.6.1, with no zero-point terms. A learned potential proposed the structures, r²SCAN+rVV10 converged them, and any other method is a single point on those. This sort of step hasn't been checked against measurements. Where 17 of our saddles' energies from the gas were set against experiments, mostly for small molecules on silicon and metals, r²SCAN+rVV10 was off by 0.38 eV on average (70% of their mean size), and too low in 16. On the same structures the error was 0.30 eV (55%) in rev-vdW-DF2, 0.28 eV (51%) in RPBE. These checks, and any counts of repeated searches, are from calculations in our DFT code, another code. On our DFT code's structures for 81 cases, VASP's barriers and energies differed from that code's by a mean 0.016 eV in r²SCAN+rVV10 (1.4% of their mean size), by 0.009 eV or less in HSE06-D3(BJ) and RPBE (under 1%), and by 0.031 eV in rev-vdW-DF2 (3%). In the 38 quickest of 64 cases that were repeated whole, r²SCAN+rVV10's values differed by a median 0.013 eV (1%). But three of those searches ended with another path or site, and had values up to fourfold, or 1.5 eV, apart. RPBE has no dispersion term, so can put a state that dispersion binds, as it does a large adsorbed molecule, far too high. The methods' agreement is therefore also counted without it. A value “on a cluster” is a hybrid's on the slab, corrected to the named method on a cluster that is cut from it, and so isn't independent of that hybrid's."], "members": [{"member": "H", "note": "Its radical was aimed by rule, with no wider search.", "r²SCAN+rVV10": 0.05, "CCSD(T) on a cluster": 0.06, "HSE06-D3(BJ)": 0.03, "rev-vdW-DF2": 0.05, "RPBE": -0.01, "ωB97M-V on a cluster": 0.08}, {"member": "N", "note": "Its radical was aimed by rule, with no wider search.", "r²SCAN+rVV10": 0.46, "HSE06-D3(BJ)": 0.47, "rev-vdW-DF2": 0.34, "RPBE": 0.21}, {"member": "NH₂", "note": "Its radical was aimed by rule, with no wider search.", "r²SCAN+rVV10": 0.09, "CCSD(T) on a cluster": 0.25, "HSE06-D3(BJ)": 0.09, "rev-vdW-DF2": -0.03, "RPBE": -0.05, "ωB97M-V on a cluster": 0.23}], "agreement": {"margin": 0.03, "all methods but CCSD(T) on a cluster and RPBE and ωB97M-V on a cluster": {"on_each_member's_sign": {"agree": 1, "disagree": 0, "too_close_to_tell": 2}, "on_each_pair's_order": {"agree": 2, "disagree": 1}}, "all methods": {"on_each_member's_sign": {"agree": 1, "disagree": 1, "too_close_to_tell": 1}, "on_each_pair's_order": {"agree": 2, "disagree": 1}}, "HSE06-D3(BJ) against r²SCAN+rVV10": {"on_each_member's_sign": {"agree": 2, "disagree": 0, "too_close_to_tell": 1}, "on_each_pair's_order": {"agree": 3, "disagree": 0}, "mean_difference": -0.00333, "mean_absolute_difference_as_percent_of_the_mean_size": 5.0, "mean_absolute_difference_in_changes_between_members_as_percent_of_their_mean_size": 7.3}, "rev-vdW-DF2 against r²SCAN+rVV10": {"on_each_member's_sign": {"agree": 2, "disagree": 0, "too_close_to_tell": 1}, "on_each_pair's_order": {"agree": 2, "disagree": 1}, "mean_difference": -0.08, "mean_absolute_difference_as_percent_of_the_mean_size": 40.0, "mean_absolute_difference_in_changes_between_members_as_percent_of_their_mean_size": 29.3}, "RPBE against r²SCAN+rVV10": {"on_each_member's_sign": {"agree": 1, "disagree": 1, "too_close_to_tell": 1}, "on_each_pair's_order": {"agree": 2, "disagree": 1}, "mean_difference": -0.15, "mean_absolute_difference_as_percent_of_the_mean_size": 75.0, "mean_absolute_difference_in_changes_between_members_as_percent_of_their_mean_size": 46.3}, "CCSD(T) on a cluster against r²SCAN+rVV10": {"on_each_member's_sign": {"agree": 2, "disagree": 0}, "on_each_pair's_order": {"agree": 1, "disagree": 0}, "mean_difference": 0.085, "mean_absolute_difference_as_percent_of_the_mean_size": 121.4, "mean_absolute_difference_in_changes_between_members_as_percent_of_their_mean_size": 375.0}, "ωB97M-V on a cluster against r²SCAN+rVV10": {"on_each_member's_sign": {"agree": 2, "disagree": 0}, "on_each_pair's_order": {"agree": 1, "disagree": 0}, "mean_difference": 0.085, "mean_absolute_difference_as_percent_of_the_mean_size": 121.4, "mean_absolute_difference_in_changes_between_members_as_percent_of_their_mean_size": 275.0}}}, {"quantity": "the largest rise on the whole way from the reactants to the products, any desorption included, in eV", "methods_and_checks": ["Plane-wave PAW DFT on slabs in VASP 6.6.1, with no zero-point terms. A learned potential proposed the structures, r²SCAN+rVV10 converged them, and any other method is a single point on those. This sort of step hasn't been checked against measurements. Where 17 of our saddles' energies from the gas were set against experiments, mostly for small molecules on silicon and metals, r²SCAN+rVV10 was off by 0.38 eV on average (70% of their mean size), and too low in 16. On the same structures the error was 0.30 eV (55%) in rev-vdW-DF2, 0.28 eV (51%) in RPBE. These checks, and any counts of repeated searches, are from calculations in our DFT code, another code. On our DFT code's structures for 81 cases, VASP's barriers and energies differed from that code's by a mean 0.016 eV in r²SCAN+rVV10 (1.4% of their mean size), by 0.009 eV or less in HSE06-D3(BJ) and RPBE (under 1%), and by 0.031 eV in rev-vdW-DF2 (3%). In the 38 quickest of 64 cases that were repeated whole, r²SCAN+rVV10's values differed by a median 0.013 eV (1%). But three of those searches ended with another path or site, and had values up to fourfold, or 1.5 eV, apart. RPBE has no dispersion term, so can put a state that dispersion binds, as it does a large adsorbed molecule, far too high. The methods' agreement is therefore also counted without it. A value “on a cluster” is a hybrid's on the slab, corrected to the named method on a cluster that is cut from it, and so isn't independent of that hybrid's."], "members": [{"member": "H", "note": "Its radical was aimed by rule, with no wider search.", "r²SCAN+rVV10": 0.05, "CCSD(T) on a cluster": 0.06, "HSE06-D3(BJ)": 0.07, "rev-vdW-DF2": 0.06, "RPBE": 0.11, "ωB97M-V on a cluster": 0.08}, {"member": "N", "note": "Its radical was aimed by rule, with no wider search.", "r²SCAN+rVV10": 0.53, "HSE06-D3(BJ)": 0.47, "rev-vdW-DF2": 0.44, "RPBE": 0.26}, {"member": "NH₂", "note": "Its radical was aimed by rule, with no wider search.", "r²SCAN+rVV10": 0.31, "CCSD(T) on a cluster": 0.27, "HSE06-D3(BJ)": 0.29, "rev-vdW-DF2": 0.27, "RPBE": 0.0, "ωB97M-V on a cluster": 0.26}], "agreement": {"margin": 0.03, "all methods but CCSD(T) on a cluster and RPBE and ωB97M-V on a cluster": {"on_each_member's_sign": {"agree": 3, "disagree": 0}, "on_each_pair's_order": {"agree": 3, "disagree": 0}}, "all methods": {"on_each_member's_sign": {"agree": 2, "disagree": 0, "too_close_to_tell": 1}, "on_each_pair's_order": {"agree": 2, "disagree": 1}}, "HSE06-D3(BJ) against r²SCAN+rVV10": {"on_each_member's_sign": {"agree": 3, "disagree": 0}, "on_each_pair's_order": {"agree": 3, "disagree": 0}, "mean_difference": -0.02, "mean_absolute_difference_as_percent_of_the_mean_size": 11.2, "mean_absolute_difference_in_changes_between_members_as_percent_of_their_mean_size": 16.7}, "rev-vdW-DF2 against r²SCAN+rVV10": {"on_each_member's_sign": {"agree": 3, "disagree": 0}, "on_each_pair's_order": {"agree": 3, "disagree": 0}, "mean_difference": -0.04, "mean_absolute_difference_as_percent_of_the_mean_size": 15.7, "mean_absolute_difference_in_changes_between_members_as_percent_of_their_mean_size": 20.8}, "RPBE against r²SCAN+rVV10": {"on_each_member's_sign": {"agree": 2, "disagree": 0, "too_close_to_tell": 1}, "on_each_pair's_order": {"agree": 2, "disagree": 1}, "mean_difference": -0.173, "mean_absolute_difference_as_percent_of_the_mean_size": 71.9, "mean_absolute_difference_in_changes_between_members_as_percent_of_their_mean_size": 77.1}, "CCSD(T) on a cluster against r²SCAN+rVV10": {"on_each_member's_sign": {"agree": 2, "disagree": 0}, "on_each_pair's_order": {"agree": 1, "disagree": 0}, "mean_difference": -0.015, "mean_absolute_difference_as_percent_of_the_mean_size": 13.9, "mean_absolute_difference_in_changes_between_members_as_percent_of_their_mean_size": 19.2}, "ωB97M-V on a cluster against r²SCAN+rVV10": {"on_each_member's_sign": {"agree": 2, "disagree": 0}, "on_each_pair's_order": {"agree": 1, "disagree": 0}, "mean_difference": -0.01, "mean_absolute_difference_as_percent_of_the_mean_size": 22.2, "mean_absolute_difference_in_changes_between_members_as_percent_of_their_mean_size": 30.8}}}, {"quantity": "the saddle's energy from the gas, in eV", "methods_and_checks": ["Plane-wave PAW DFT on slabs in VASP 6.6.1, with no zero-point terms. A learned potential proposed the structures, r²SCAN+rVV10 converged them, and any other method is a single point on those. This sort of step hasn't been checked against measurements. Where 17 of our saddles' energies from the gas were set against experiments, mostly for small molecules on silicon and metals, r²SCAN+rVV10 was off by 0.38 eV on average (70% of their mean size), and too low in 16. On the same structures the error was 0.30 eV (55%) in rev-vdW-DF2, 0.28 eV (51%) in RPBE. These checks, and any counts of repeated searches, are from calculations in our DFT code, another code. On our DFT code's structures for 81 cases, VASP's barriers and energies differed from that code's by a mean 0.016 eV in r²SCAN+rVV10 (1.4% of their mean size), by 0.009 eV or less in HSE06-D3(BJ) and RPBE (under 1%), and by 0.031 eV in rev-vdW-DF2 (3%). In the 38 quickest of 64 cases that were repeated whole, r²SCAN+rVV10's values differed by a median 0.013 eV (1%). But three of those searches ended with another path or site, and had values up to fourfold, or 1.5 eV, apart. RPBE has no dispersion term, so can put a state that dispersion binds, as it does a large adsorbed molecule, far too high. The methods' agreement is therefore also counted without it. A value “on a cluster” is a hybrid's on the slab, corrected to the named method on a cluster that is cut from it, and so isn't independent of that hybrid's."], "members": [{"member": "H", "note": "Its radical was aimed by rule, with no wider search.", "r²SCAN+rVV10": -0.11, "CCSD(T) on a cluster": 0.02, "HSE06-D3(BJ)": -0.02, "rev-vdW-DF2": -0.11, "RPBE": 0.1, "ωB97M-V on a cluster": 0.04}, {"member": "N", "note": "Its radical was aimed by rule, with no wider search.", "r²SCAN+rVV10": 0.29, "HSE06-D3(BJ)": 0.35, "rev-vdW-DF2": 0.13, "RPBE": 0.26}, {"member": "NH₂", "note": "Its radical was aimed by rule, with no wider search.", "r²SCAN+rVV10": -0.21, "CCSD(T) on a cluster": 0.03, "HSE06-D3(BJ)": -0.17, "rev-vdW-DF2": -0.33, "RPBE": -0.05, "ωB97M-V on a cluster": -0.02}], "agreement": {"margin": 0.03, "all methods but CCSD(T) on a cluster and RPBE and ωB97M-V on a cluster": {"on_each_member's_sign": {"agree": 2, "disagree": 0, "too_close_to_tell": 1}, "on_each_pair's_order": {"agree": 3, "disagree": 0}}, "all methods": {"on_each_member's_sign": {"agree": 1, "disagree": 1, "too_close_to_tell": 1}, "on_each_pair's_order": {"agree": 2, "disagree": 0, "too_close_to_tell": 1}}, "HSE06-D3(BJ) against r²SCAN+rVV10": {"on_each_member's_sign": {"agree": 2, "disagree": 0, "too_close_to_tell": 1}, "on_each_pair's_order": {"agree": 3, "disagree": 0}, "mean_difference": 0.0633, "mean_absolute_difference_as_percent_of_the_mean_size": 31.1, "mean_absolute_difference_in_changes_between_members_as_percent_of_their_mean_size": 10.0}, "rev-vdW-DF2 against r²SCAN+rVV10": {"on_each_member's_sign": {"agree": 3, "disagree": 0}, "on_each_pair's_order": {"agree": 3, "disagree": 0}, "mean_difference": -0.0933, "mean_absolute_difference_as_percent_of_the_mean_size": 45.9, "mean_absolute_difference_in_changes_between_members_as_percent_of_their_mean_size": 32.0}, "RPBE against r²SCAN+rVV10": {"on_each_member's_sign": {"agree": 2, "disagree": 1}, "on_each_pair's_order": {"agree": 3, "disagree": 0}, "mean_difference": 0.113, "mean_absolute_difference_as_percent_of_the_mean_size": 65.6, "mean_absolute_difference_in_changes_between_members_as_percent_of_their_mean_size": 48.0}, "CCSD(T) on a cluster against r²SCAN+rVV10": {"on_each_member's_sign": {"agree": 0, "disagree": 0, "too_close_to_tell": 2}, "on_each_pair's_order": {"agree": 0, "disagree": 0, "too_close_to_tell": 1}, "mean_difference": 0.185, "mean_absolute_difference_as_percent_of_the_mean_size": 115.6, "mean_absolute_difference_in_changes_between_members_as_percent_of_their_mean_size": 110.0}, "ωB97M-V on a cluster against r²SCAN+rVV10": {"on_each_member's_sign": {"agree": 0, "disagree": 1, "too_close_to_tell": 1}, "on_each_pair's_order": {"agree": 1, "disagree": 0}, "mean_difference": 0.17, "mean_absolute_difference_as_percent_of_the_mean_size": 106.2, "mean_absolute_difference_in_changes_between_members_as_percent_of_their_mean_size": 40.0}}}, {"quantity": "the adsorption energy, in eV", "methods_and_checks": ["Plane-wave PAW DFT on slabs in VASP 6.6.1, with no zero-point terms. A learned potential proposed the structures, r²SCAN+rVV10 converged them, and any other method is a single point on those. This sort of step hasn't been checked against measurements. Where 17 of our saddles' energies from the gas were set against experiments, mostly for small molecules on silicon and metals, r²SCAN+rVV10 was off by 0.38 eV on average (70% of their mean size), and too low in 16. On the same structures the error was 0.30 eV (55%) in rev-vdW-DF2, 0.28 eV (51%) in RPBE. These checks, and any counts of repeated searches, are from calculations in our DFT code, another code. On our DFT code's structures for 81 cases, VASP's barriers and energies differed from that code's by a mean 0.016 eV in r²SCAN+rVV10 (1.4% of their mean size), by 0.009 eV or less in HSE06-D3(BJ) and RPBE (under 1%), and by 0.031 eV in rev-vdW-DF2 (3%). In the 38 quickest of 64 cases that were repeated whole, r²SCAN+rVV10's values differed by a median 0.013 eV (1%). But three of those searches ended with another path or site, and had values up to fourfold, or 1.5 eV, apart. RPBE has no dispersion term, so can put a state that dispersion binds, as it does a large adsorbed molecule, far too high. The methods' agreement is therefore also counted without it. A value “on a cluster” is a hybrid's on the slab, corrected to the named method on a cluster that is cut from it, and so isn't independent of that hybrid's."], "members": [{"member": "H", "note": "Its radical was aimed by rule, with no wider search.", "r²SCAN+rVV10": -0.16, "CCSD(T) on a cluster": -0.04, "HSE06-D3(BJ)": -0.05, "rev-vdW-DF2": -0.16, "RPBE": 0.11, "ωB97M-V on a cluster": -0.04}, {"member": "N", "note": "Its radical was aimed by rule, with no wider search.", "r²SCAN+rVV10": -0.17, "HSE06-D3(BJ)": -0.12, "rev-vdW-DF2": -0.21, "RPBE": 0.06}, {"member": "NH₂", "note": "Its radical was aimed by rule, with no wider search.", "r²SCAN+rVV10": -0.3, "CCSD(T) on a cluster": -0.22, "HSE06-D3(BJ)": -0.26, "rev-vdW-DF2": -0.3, "RPBE": 0.0, "ωB97M-V on a cluster": -0.25}], "agreement": {"margin": 0.03, "all methods but CCSD(T) on a cluster and RPBE and ωB97M-V on a cluster": {"on_each_member's_sign": {"agree": 3, "disagree": 0}, "on_each_pair's_order": {"agree": 2, "disagree": 0, "too_close_to_tell": 1}}, "all methods": {"on_each_member's_sign": {"agree": 0, "disagree": 2, "too_close_to_tell": 1}, "on_each_pair's_order": {"agree": 2, "disagree": 0, "too_close_to_tell": 1}}, "HSE06-D3(BJ) against r²SCAN+rVV10": {"on_each_member's_sign": {"agree": 3, "disagree": 0}, "on_each_pair's_order": {"agree": 2, "disagree": 0, "too_close_to_tell": 1}, "mean_difference": 0.0667, "mean_absolute_difference_as_percent_of_the_mean_size": 31.7, "mean_absolute_difference_in_changes_between_members_as_percent_of_their_mean_size": 50.0}, "rev-vdW-DF2 against r²SCAN+rVV10": {"on_each_member's_sign": {"agree": 3, "disagree": 0}, "on_each_pair's_order": {"agree": 2, "disagree": 0, "too_close_to_tell": 1}, "mean_difference": -0.0133, "mean_absolute_difference_as_percent_of_the_mean_size": 6.3, "mean_absolute_difference_in_changes_between_members_as_percent_of_their_mean_size": 28.6}, "RPBE against r²SCAN+rVV10": {"on_each_member's_sign": {"agree": 0, "disagree": 2, "too_close_to_tell": 1}, "on_each_pair's_order": {"agree": 2, "disagree": 0, "too_close_to_tell": 1}, "mean_difference": 0.267, "mean_absolute_difference_as_percent_of_the_mean_size": 127.0, "mean_absolute_difference_in_changes_between_members_as_percent_of_their_mean_size": 50.0}, "CCSD(T) on a cluster against r²SCAN+rVV10": {"on_each_member's_sign": {"agree": 2, "disagree": 0}, "on_each_pair's_order": {"agree": 1, "disagree": 0}, "mean_difference": 0.1, "mean_absolute_difference_as_percent_of_the_mean_size": 43.5, "mean_absolute_difference_in_changes_between_members_as_percent_of_their_mean_size": 28.6}, "ωB97M-V on a cluster against r²SCAN+rVV10": {"on_each_member's_sign": {"agree": 2, "disagree": 0}, "on_each_pair's_order": {"agree": 1, "disagree": 0}, "mean_difference": 0.085, "mean_absolute_difference_as_percent_of_the_mean_size": 37.0, "mean_absolute_difference_in_changes_between_members_as_percent_of_their_mean_size": 50.0}}}, {"quantity": "the reaction energy, in eV", "methods_and_checks": ["Plane-wave PAW DFT on slabs in VASP 6.6.1, with no zero-point terms. A learned potential proposed the structures, r²SCAN+rVV10 converged them, and any other method is a single point on those. This sort of step hasn't been checked against measurements. Where 17 of our saddles' energies from the gas were set against experiments, mostly for small molecules on silicon and metals, r²SCAN+rVV10 was off by 0.38 eV on average (70% of their mean size), and too low in 16. On the same structures the error was 0.30 eV (55%) in rev-vdW-DF2, 0.28 eV (51%) in RPBE. These checks, and any counts of repeated searches, are from calculations in our DFT code, another code. On our DFT code's structures for 81 cases, VASP's barriers and energies differed from that code's by a mean 0.016 eV in r²SCAN+rVV10 (1.4% of their mean size), by 0.009 eV or less in HSE06-D3(BJ) and RPBE (under 1%), and by 0.031 eV in rev-vdW-DF2 (3%). In the 38 quickest of 64 cases that were repeated whole, r²SCAN+rVV10's values differed by a median 0.013 eV (1%). But three of those searches ended with another path or site, and had values up to fourfold, or 1.5 eV, apart. RPBE has no dispersion term, so can put a state that dispersion binds, as it does a large adsorbed molecule, far too high. The methods' agreement is therefore also counted without it. A value “on a cluster” is a hybrid's on the slab, corrected to the named method on a cluster that is cut from it, and so isn't independent of that hybrid's."], "members": [{"member": "H", "note": "Its radical was aimed by rule, with no wider search.", "r²SCAN+rVV10": -0.71, "HSE06-D3(BJ)": -0.61, "rev-vdW-DF2": -0.87, "RPBE": -0.97}, {"member": "N", "note": "Its radical was aimed by rule, with no wider search.", "r²SCAN+rVV10": 0.29, "HSE06-D3(BJ)": 0.22, "rev-vdW-DF2": 0.14, "RPBE": -0.15}, {"member": "NH₂", "note": "Its radical was aimed by rule, with no wider search.", "r²SCAN+rVV10": -0.85, "HSE06-D3(BJ)": -0.94, "rev-vdW-DF2": -1.04, "RPBE": -1.15}], "agreement": {"margin": 0.03, "all methods but RPBE": {"on_each_member's_sign": {"agree": 3, "disagree": 0}, "on_each_pair's_order": {"agree": 3, "disagree": 0}}, "all methods": {"on_each_member's_sign": {"agree": 2, "disagree": 1}, "on_each_pair's_order": {"agree": 3, "disagree": 0}}, "HSE06-D3(BJ) against r²SCAN+rVV10": {"on_each_member's_sign": {"agree": 3, "disagree": 0}, "on_each_pair's_order": {"agree": 3, "disagree": 0}, "mean_difference": -0.02, "mean_absolute_difference_as_percent_of_the_mean_size": 14.1, "mean_absolute_difference_in_changes_between_members_as_percent_of_their_mean_size": 16.7}, "rev-vdW-DF2 against r²SCAN+rVV10": {"on_each_member's_sign": {"agree": 3, "disagree": 0}, "on_each_pair's_order": {"agree": 3, "disagree": 0}, "mean_difference": -0.167, "mean_absolute_difference_as_percent_of_the_mean_size": 27.0, "mean_absolute_difference_in_changes_between_members_as_percent_of_their_mean_size": 3.5}, "RPBE against r²SCAN+rVV10": {"on_each_member's_sign": {"agree": 2, "disagree": 1}, "on_each_pair's_order": {"agree": 3, "disagree": 0}, "mean_difference": -0.333, "mean_absolute_difference_as_percent_of_the_mean_size": 54.1, "mean_absolute_difference_in_changes_between_members_as_percent_of_their_mean_size": 15.8}}}]}